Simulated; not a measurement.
{"formula": "Li6UO6", "space_group": "R-3m", "property": "infrared spectrum", "method": {"name": "r²SCAN, from the harmonic vibrations at Γ and the Born charges", "program": "dft", "known_error": "In our tests of r²SCAN on 200 measured infrared and Raman lines of 41 crystals, half of the frequencies were within 1.6% and nine in ten within 7%, soft ones worst, but no intensity was compared with a measurement."}, "notes": ["By symmetry, the optical modes are 3A1g + 6Eg, seen in Raman spectra alone; 4A2u + 6Eu, seen in infrared spectra alone; and 2A1u + 3A2g, seen in neither.", "Only a few kinds of bond are examined in naming a mode's motion, so it may also stretch others.", "The lines are at their harmonic, transverse frequencies. Stability away from Γ wasn't calculated. Intensities are areas, averaged over directions and for a mole of the formula as it's written. A relative one has the largest as 100, and is null where symmetry forbids the line. Brackets give the direction of the field that is absorbed. Only the main shares of the kinetic energy are given.", "In our test on UO₂F₂, two programs' U–O stretches differed by 5 to 7%.", "The values leave out spin–orbit coupling.", "The remaining notes are on the crystal's structure and ground state.", "Where empty 5f levels set the gap, that in r²SCAN can be far narrower than a hybrid functional's, and we haven't tested it against measurement.", "With spin–orbit coupling a gap in r²SCAN is usually too narrow, so it needn't be nearer the real one than the gap without."], "caution": "Some of these results are doubtful; see the notes after them.", "values": {"infrared_active_lines": 10, "strongest_line_cm-1": 482, "its_intensity_km_per_mol": 3093, "total_intensity_km_per_mol": 7620, "highest_polar_longitudinal_frequency_cm-1": 737, "lines": [{"frequency_cm-1": 42, "symmetry": "A2g", "relative_intensity": null, "raman_active": false, "kinetic_energy": "Li 58%, O 42%"}, {"frequency_cm-1": 193, "symmetry": "A2u (∥ c)", "relative_intensity": 0, "raman_active": false, "kinetic_energy": "O 44%, Li 32%, U 25%"}, {"frequency_cm-1": 244, "symmetry": "Eg", "relative_intensity": null, "raman_active": true, "kinetic_energy": "O 95%"}, {"frequency_cm-1": 290, "symmetry": "Eu (⊥ c)", "relative_intensity": 1, "raman_active": false, "kinetic_energy": "Li 50%, O 28%, U 22%"}, {"frequency_cm-1": 297, "symmetry": "Eg", "relative_intensity": null, "raman_active": true, "kinetic_energy": "Li 72%, O 28%"}, {"frequency_cm-1": 302, "symmetry": "A2g", "relative_intensity": null, "raman_active": false, "kinetic_energy": "Li 68%, O 32%", "motion": "stretches Li–O"}, {"frequency_cm-1": 317, "symmetry": "Eu (⊥ c)", "relative_intensity": 1, "raman_active": false, "kinetic_energy": "O 88%"}, {"frequency_cm-1": 330, "symmetry": "A1g", "relative_intensity": null, "raman_active": true, "kinetic_energy": "O 98%"}, {"frequency_cm-1": 352, "symmetry": "Eu (⊥ c)", "relative_intensity": 8, "raman_active": false, "kinetic_energy": "Li 50%, O 46%"}, {"frequency_cm-1": 362, "symmetry": "A2u (∥ c)", "relative_intensity": 0, "raman_active": false, "kinetic_energy": "O 50%, Li 50%"}, {"frequency_cm-1": 386, "symmetry": "A1u", "relative_intensity": null, "raman_active": false, "kinetic_energy": "O 51%, Li 49%", "motion": "stretches Li–O"}, {"frequency_cm-1": 397, "symmetry": "A2g", "relative_intensity": null, "raman_active": false, "kinetic_energy": "Li 74%, O 26%", "motion": "stretches Li–O"}, {"frequency_cm-1": 408, "symmetry": "Eg", "relative_intensity": null, "raman_active": true, "kinetic_energy": "O 68%, Li 32%"}, {"frequency_cm-1": 425, "symmetry": "A2u (∥ c)", "relative_intensity": 10, "raman_active": false, "kinetic_energy": "Li 87%"}, {"frequency_cm-1": 474, "symmetry": "A1u", "relative_intensity": null, "raman_active": false, "kinetic_energy": "Li 51%, O 49%"}, {"frequency_cm-1": 482, "symmetry": "Eu (⊥ c)", "relative_intensity": 100, "raman_active": false, "kinetic_energy": "Li 77%, O 23%", "motion": "stretches Li–O"}, {"frequency_cm-1": 483, "symmetry": "Eg", "relative_intensity": null, "raman_active": true, "kinetic_energy": "O 57%, Li 43%", "motion": "stretches Li–O"}, {"frequency_cm-1": 523, "symmetry": "A2u (∥ c)", "relative_intensity": 67, "raman_active": false, "kinetic_energy": "O 73%, Li 21%", "motion": "stretches Li–O"}, {"frequency_cm-1": 529, "symmetry": "Eu (⊥ c)", "relative_intensity": 54, "raman_active": false, "kinetic_energy": "O 53%, Li 46%", "motion": "stretches Li–O"}, {"frequency_cm-1": 554, "symmetry": "Eg", "relative_intensity": null, "raman_active": true, "kinetic_energy": "Li 87%", "motion": "stretches Li–O"}, {"frequency_cm-1": 561, "symmetry": "A1g", "relative_intensity": null, "raman_active": true, "kinetic_energy": "Li 98%", "motion": "stretches Li–O"}, {"frequency_cm-1": 578, "symmetry": "Eu (⊥ c)", "relative_intensity": 6, "raman_active": false, "kinetic_energy": "Li 56%, O 37%"}, {"frequency_cm-1": 586, "symmetry": "Eg", "relative_intensity": null, "raman_active": true, "kinetic_energy": "Li 61%, O 39%"}, {"frequency_cm-1": 719, "symmetry": "A1g", "relative_intensity": null, "raman_active": true, "kinetic_energy": "O 100%"}]}, "structure": {"cell": {"a": 8.368, "c": 7.353}, "sites": [["Li", "18f", 0.3551, 0, 0], ["U", "3a", 0, 0, 0], ["O", "18h", 0.1241, 0.8759, 0.1456]], "relaxed_in": "r²SCAN", "starting_structure": "a calculated one from the Materials Project"}, "ground_state": {"method": "r²SCAN", "program": "dft", "energy_above_hull_meV_per_atom": 0, "magnetic_order": "none"}, "notes_on_the_results": {"notes": ["The Born charges, as means over directions and each element's atoms, are 1.01 for Li, 4.66 for U and −1.79 for O. A line's dipole needn't follow from the mean Born charges, since their principal values run from 0.52 to 1.26 for Li and from −3.06 to −0.97 for O.", "The lowest vibration at Γ, at 42 cm⁻¹, is too near zero to tell whether the crystal would distort."]}, "run_times": {"this_property": ["r²SCAN DFPT Γ-point phonons, permittivity and Born charges with their ground state (13 atoms, 100 k-points, 192-point k-mesh for the field's response in a reduced basis, 672-point k-mesh for the sum of the electric susceptibility): 2.4 min on 16 vCPUs (AMD EPYC)."]}}